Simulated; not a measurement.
{"formula": "Sc8Co2Ag", "space_group": "Imm2", "property": "relaxed structure and formation energy", "method": {"name": "r²SCAN", "program": "dft", "known_error": "On magnetic metals in our tests, it missed measured formation enthalpies by 0.08 eV per atom and volumes by 2% on average. Its competing phases and elements may have used any of our builds. Put on one zero, their energies agreed within 0.13 meV per atom in nine of ten, but about one magnetic run in fifty ended in another state."}, "notes": ["A learned potential took the relaxation's first steps, and DFT finished it. No distortion of lower symmetry was looked for, except any that an order of spins or orbitals brings, so the crystal may be unstable against one.", "The hull is built from a list of measured and predicted phases of these elements, in the same method. Most of those were relaxed by a learned potential and then loosely by DFT, which in a few left the potential's cell as it was.", "In our tests the cohesive energies of 22 transition metals missed by 0.4 eV per atom on average, and a compound carries its elements' errors in proportion.", "The states at the Fermi level are averaged over about 0.1 eV.", "A label such as Sc1 counts that element's sites, in the structure's order.", "The formation energy is relative to hcp Sc (ferromagnetic in r²SCAN, unlike the real metal; the moments lower that metal by about 40 meV per Sc atom), ferromagnetic fcc Co (lower in r²SCAN than its usual form) and fcc Ag.", "Our list of phases has no other structure of this formula, so none was compared.", "r²SCAN puts the magnetic metals Cr, Fe and Co too low in energy beside many of their compounds, so one that has been made can seem unstable, most of all where that element is among its competing phases. In our tests, the formation energies of CoSb, Co₂P, Zr₂Co, HfCo₂, FeGe, FeSi and Cr₃Si lay about 0.1 to 0.2 eV per atom above measured ones, but those of Pt's alloys with Cr or Fe (CrPt₃, FePt, FePt₃ and Fe₃Pt) lay about as far below.", "r²SCAN can give a metal moments that are too large, or that the real one lacks, and can choose the wrong order."], "values": {"formation_energy_eV_per_atom": -0.143, "energy_above_hull_meV_per_atom": 30, "cohesive_energy_eV_per_atom": 4.19, "band_gap_eV": 0.0, "states_at_fermi_level_per_eV_per_atom": 0.59, "unenhanced_sommerfeld_coefficient_mJ_per_K2_per_mol_of_atoms": 1.4, "density_g_per_cm3": 4.36, "volume_Å3_per_atom": 20.25, "magnetic_order": "antiferromagnetic", "kind_of_order_is_decided_in_this_method": true, "net_moment_μB_per_formula_unit": 0.0, "dimensions_of_bonding": 3, "is_polar": true, "nearest_neighbours_Å": {"Sc–Co": 2.53, "Sc–Ag": 2.67}, "neighbours": {"Sc1": "1 Ag at 2.67 Å and 10 Sc (2 at 3.00, 2 at 3.12 and 6 at 3.37 Å)", "Sc2": "2 Co at 2.73 Å, 8 Sc (2 at 3.00, 2 at 3.28 and 4 at 3.44 Å) and 2 Ag at 3.06 Å", "Sc3": "1 Ag at 2.70 Å, 3 Co (1 at 2.83 and 2 at 2.96 Å) and 10 Sc at 3.03 to 3.46 Å", "Sc4": "3 Co (1 at 2.59 and 2 at 2.77 Å) and 8 Sc at 3.03 to 3.46 Å", "Sc5": "1 Co at 2.53 Å, 10 Sc at 3.03 to 3.41 Å and 2 Ag at 3.07 Å", "Co": "8 Sc at 2.53 to 2.96 Å", "Ag": "9 Sc (3 at 2.67 to 2.70 and 6 at 3.06 to 3.07 Å)"}, "lowest_mixture_of_other_formulas": [{"formula": "Sc3Co2Ag", "space_group": "P4/mmm", "share_of_atoms": 0.545, "formation_energy_eV_per_atom": -0.317, "structure_is_by_analogy": true}, {"formula": "Sc", "share_of_atoms": 0.455}], "energy_above_that_mixture_meV_per_atom": 30}, "structure": {"cell": {"a": 4.819, "b": 14.584, "c": 6.339}, "sites": [["Sc", "2a", 0, 0, 0], ["Sc", "2b", 0, 0.5, 0.2179], ["Sc", "4d", 0, 0.1629, 0.6231], ["Sc", "4d", 0, 0.2105, 0.089], ["Sc", "4d", 0, 0.3879, 0.7689], ["Co", "4d", 0, 0.3291, 0.3931], ["Ag", "2a", 0, 0, 0.4209]], "relaxed_in": "r²SCAN", "before_relaxation": {"source": "a calculated one from the Alexandria database", "space_group": "Imm2", "cell": {"a": 4.817, "b": 14.517, "c": 6.339}, "sites": [["Sc", "2a", 0, 0, 0], ["Sc", "2b", 0, 0.5, 0.2203], ["Sc", "4d", 0, 0.164, 0.627], ["Sc", "4d", 0, 0.2116, 0.0932], ["Sc", "4d", 0, 0.3879, 0.7681], ["Co", "4d", 0, 0.3289, 0.3967], ["Ag", "2a", 0, 0, 0.4228]]}}, "run_times": {"relaxation_and_ground_state": ["The learned potential PET-OMat, first guess at the structure, which DFT may not use (11 atoms): 12 s on 4 vCPUs (AMD EPYC).", "r²SCAN single point, 3 runs (11 atoms): from 18 s (192 k-points, light settings) to 42 s (192 k-points, spin-polarised, light settings) on 4 vCPUs (AMD EPYC), summing to 91 s.", "r²SCAN single point, 14 runs (spin-polarised): from 15 s (11 atoms, 240 k-points, light settings) to 65 s (22 atoms, 192 k-points) on 16 vCPUs (AMD EPYC), summing to 10 min.", "r²SCAN relaxation, 2 runs (spin-polarised): 47 s (11 atoms, 200 k-points, 6 steps) and 57 s (22 atoms, 100 k-points, 5 steps) on 16 vCPUs (AMD EPYC).", "r²SCAN single point with band energies (22 atoms, 192 k-points, bands at 120 k-points, spin-polarised): 3.1 min on 16 vCPUs (AMD EPYC).", "Together these used 4.1 vCPU-hours."]}}